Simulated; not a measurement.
{"formula": "CaCu2O4", "space_group": "I4_1/a", "property": "band gap under pressure", "method": {"name": "r²SCAN, from cells of slightly less and more volume with the shape and atoms relaxed, at 0 K", "program": "dft", "known_error": "In our tests of r²SCAN on nine mostly stiff crystals without moments, the gap's dE/d ln V was on average 1.0 eV from the measured one and its dE/dP 7 meV per GPa, though a soft crystal's error per GPa can be many times that."}, "notes": ["The remaining notes are on the crystal's structure and ground state.", "In our tests on oxides and fluorides of Cu or Ag that is beyond divalent, the gap in r²SCAN was typically 45 to 65% narrower than HSE06's, which may itself be too wide."], "caution": "The crystal's structure or ground state is in some doubt; see the notes after the results.", "values": {"gap_slope_with_pressure_meV_per_GPa": 11.5, "gap_slope_with_log_volume_eV": -1.44, "least_direct_gap_slope_with_log_volume_eV": -2.27, "hydrostatic_bulk_modulus_GPa": 125}, "structure": {"origin_choice": 2, "cell": {"a": 5.705, "c": 9.392}, "sites": [["Ca", "4a", 0, 0.25, 0.125], ["Cu", "8d", 0, 0, 0.5], ["O", "16f", 0.1423, 0.0247, 0.3257]], "relaxed_in": "r²SCAN", "starting_structure": "a calculated one from the Materials Project"}, "ground_state": {"method": "r²SCAN", "program": "dft", "energy_above_hull_meV_per_atom": 0, "band_gap_eV": 0.97, "magnetic_order": "none"}, "notes_on_the_results": {"notes": ["With 2% less and more volume (steps of 0.02 in ln V), and the shape and atoms relaxed, the pressure changes by +2.61 and −2.39 GPa, which is a bulk modulus of 125 GPa. Each 1% of volume changes a by 0.44% and c by 0.12%.", "The r²SCAN gap changes by +29 meV when squeezed and by −29 meV when stretched, so dE/d ln V is −1.44 eV and dE/dP is 11.5 meV per GPa.", "The least direct gap changes by +46 meV when squeezed and by −45 meV when stretched, so its dE/d ln V is −2.27 eV and its dE/dP is 18.2 meV per GPa.", "The remaining notes are on the crystal's structure and ground state.", "Learned potentials relaxed some other structures of this formula and put them higher, and DFT didn't calculate them, so one may still be lower."]}, "run_times": {"this_property": ["r²SCAN relaxation in a fixed cell, 5 runs (14 atoms, 245 k-points): from 5 s (1 step) to 25 s (3 steps) on 16 vCPUs, summing to 60 s.", "r²SCAN single point with band energies, 3 runs (14 atoms, bands at 46 k-points): from 6 s (4×4×4 k-mesh) to 8 s (144 k-points) on 4 vCPUs (AMD EPYC), summing to 22 s.", "Together these used 17 vCPU-minutes."]}}